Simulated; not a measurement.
{"formula": "CuMnTaO6", "space_group": "P4_2nm", "property": "relaxed structure and formation energy", "method": {"name": "r²SCAN+U (U = 3 eV on Cu and 1.7 eV on Mn)", "program": "dft", "known_error": "On oxides, oxysalts and halides of mono- and divalent Cu in our tests, each left out of the fit of its elements' energies, it missed measured formation enthalpies by 0.02 eV per atom on average. Its competing phases and elements may have used any of our builds. Put on one zero, their energies agreed within 0.13 meV per atom in nine of ten, but about one magnetic run in fifty ended in another state."}, "notes": ["A learned potential took the relaxation's first steps, and DFT finished it. No distortion of lower symmetry was looked for, except any that an order of spins or orbitals brings, so the crystal may be unstable against one.", "The values with spin–orbit coupling rest on a further run, with no atom moved and the spins started along c. All the others leave it out.", "The hull is built from a list of measured and predicted phases of these elements, in the same method. Most of those were relaxed by a learned potential and then loosely by DFT, which in a few left the potential's cell as it was.", "The energies of the metals with a U, and of O₂, F₂ and Cl₂, each have a shift that is fitted to measured formation enthalpies.", "A label such as O1 counts that element's sites, in the structure's order.", "The formation energy is relative to Cu's fitted energy, Mn's fitted energy, bcc Ta and O₂'s fitted energy.", "Our list of phases has no other structure of this formula, so none was compared.", "Its gap is called direct or indirect in the zone of the magnetic cell, which is twice as large as the crystal's primitive cell and folds its bands.", "In our tests on ten oxides and oxychlorides of divalent Cu, the gap in r²SCAN with a U missed measured ones by 0.4 eV on average, and was from 1.0 too narrow to 0.4 too wide.", "r²SCAN+U can choose the wrong magnetic order, or give one to a crystal that really has none.", "Where Cu is beyond divalent, the gap and the moments can be false: r²SCAN with a U gave both to LaCuO₃, whose films are paramagnetic metals (Wang et al., arXiv:2504.07369, 2025)."], "caution": "Some of these results are doubtful; see the notes after them.", "values": {"formation_energy_eV_per_atom": -1.954, "energy_above_hull_meV_per_atom": 85, "band_gap_eV": 0.68, "gap_is_direct": true, "least_direct_gap_eV": 0.68, "density_g_per_cm3": 7.11, "volume_Å3_per_atom": 10.26, "magnetic_order": "antiferromagnetic", "kind_of_order_is_decided_in_this_method": true, "net_moment_μB_per_formula_unit": 0.0, "formation_energy_with_spin_orbit_eV_per_atom": -1.953, "band_gap_with_spin_orbit_eV": 0.67, "dimensions_of_bonding": 3, "is_polar": true, "nearest_neighbours_Å": {"Mn–O": 1.88, "Ta–O": 1.95, "Cu–O": 1.97}, "neighbours": {"Cu": "6 O (2 at 1.97, 2 at 1.98 and 2 at 2.01 Å) [CuO₆ octahedron, angles 77 to 100°]", "Mn": "6 O (2 at 1.88, 2 at 1.89 and 2 at 1.91 Å) [MnO₆ octahedron, angles 81 to 99°]", "Ta": "6 O (2 at 1.95, 2 at 1.98 and 2 at 1.99 Å) [TaO₆ octahedron, angles 78 to 98°]", "O1": "1 Mn at 1.91 Å, 1 Ta at 1.98 Å and 1 Cu at 1.98 Å", "O2": "1 Mn at 1.88 Å, 1 Cu at 1.97 Å and 1 Ta at 1.99 Å", "O3": "1 Mn at 1.89 Å, 1 Ta at 1.95 Å and 1 Cu at 2.01 Å"}, "shortest_distances_of_other_pairs_Å": {"Cu–Ta": 2.95, "Cu–Mn": 2.96, "Mn–Ta": 2.99}, "lowest_mixture_of_other_formulas": [{"formula": "CuTa2O6", "space_group": "Pmmm", "share_of_atoms": 0.5, "formation_energy_eV_per_atom": -2.673, "structure_is_from": "OQMD"}, {"formula": "MnO2", "space_group": "P4_2/mnm", "share_of_atoms": 0.333, "formation_energy_eV_per_atom": -1.836, "structure_is_from": "the Materials Project"}, {"formula": "CuO", "space_group": "C2/c", "share_of_atoms": 0.111, "formation_energy_eV_per_atom": -0.813, "structure_is_from": "the Materials Project"}, {"formula": "O2", "share_of_atoms": 0.056}], "energy_above_that_mixture_meV_per_atom": 85}, "structure": {"cell": {"a": 4.557, "c": 8.896}, "sites": [["Cu", "2a", 0, 0, 0], ["Mn", "2a", 0, 0, 0.3327], ["Ta", "2a", 0, 0, 0.6685], ["O", "4c", 0.1926, 0.1926, 0.4956], ["O", "4c", 0.1906, 0.1906, 0.1726], ["O", "4c", 0.206, 0.206, 0.8297]], "relaxed_in": "r²SCAN+U (U = 3 eV on Cu and 1.7 eV on Mn)", "before_relaxation": {"source": "a calculated one from the Alexandria database", "space_group": "P4_2nm", "cell": {"a": 4.638, "c": 9.001}, "sites": [["Cu", "2a", 0, 0, 0], ["Mn", "2a", 0, 0, 0.333], ["Ta", "2a", 0, 0, 0.6684], ["O", "4c", 0.19, 0.19, 0.4966], ["O", "4c", 0.1913, 0.1913, 0.171], ["O", "4c", 0.204, 0.204, 0.8299]]}}, "notes_on_the_results": {"notes": ["Through its 6 O, Cu shares edges with 1 Mn and 1 Ta, and corners with 4 Mn and 4 Ta. Through its 6 O, Mn shares edges with 1 Cu and 1 Ta, and corners with 4 Cu and 4 Ta. Through its 6 O, Ta shares edges with 1 Cu and 1 Mn, and corners with 4 Cu and 4 Mn.", "In its magnetic order, a distortion shifts atoms by up to 0.01 Å, which is averaged out in the structure that is given.", "Occupations of the d shells' natural orbitals, out of 1 for each spin, with U = 3 eV on Cu and 1.7 eV on Mn: Cu, majority 0.99 × 4, 0.98 and minority 0.99 × 3, 0.55, 0.52; Mn, majority 0.99 × 3, 0.48, 0.47 and minority 0.33, 0.31, 0.14 × 2, 0.10."]}, "run_times": {"relaxation_and_ground_state": ["The learned potential PET-OMat, first guess at the structure, which DFT may not use (18 atoms): 11 s on 4 vCPUs (Intel Xeon).", "r²SCAN+U single point, 13 runs (18 atoms): from 29 s (150 k-points, light settings) to 74 s (75 k-points, spin-polarised) on 4 vCPUs (Intel Xeon), summing to 9.4 min.", "r²SCAN+U single point, 19 runs (spin-polarised): from 9 s (18 atoms, 150 k-points, light settings) to 3.7 min (36 atoms, 256 k-points) on 16 vCPUs, summing to 13 min.", "r²SCAN+U search for the lowest filling of the orbitals (18 atoms, 18 k-points, spin-polarised, light settings): 3.3 min on 4 vCPUs (Intel Xeon).", "r²SCAN+U relaxation, 3 runs (spin-polarised): from 25 s (18 atoms, 192 k-points, 5 steps) to 79 s (36 atoms, 60 k-points, 6 steps) on 16 vCPUs (Intel Xeon), summing to 2.4 min.", "r²SCAN+U single point with band energies, 3 runs (36 atoms, spin-polarised): from 31 s (32 k-points, bands at 13 k-points) to 4.9 min (256 k-points, bands at 36 k-points) on 16 vCPUs, summing to 7.6 min.", "r²SCAN+U+SOC single point with band energies (36 atoms, 32 k-points, bands at 13 k-points): 2.5 min on 16 vCPUs (Intel Xeon).", "Together these used 7.8 vCPU-hours."]}}